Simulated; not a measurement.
{"formula": "Mg4Ta3NbN8", "space_group": "R-3m", "property": "band gap", "method": {"name": "HSE06, without phonons or spin–orbit coupling, but for the values that name the coupling", "program": "dft", "known_error": "In our tests HSE06 closed several narrow gaps, of up to 0.3 eV, and an optical one of 0.75 eV. A zero can also be false where the real crystal has a lower symmetry."}, "notes": ["The calculation keeps the crystal's symmetry, so it could miss a gap that needs orbitals or charges to order, or atoms to pair."], "values": {"band_gap_eV": 0.0, "band_gap_with_spin_orbit_eV": 0.0}, "structure": {"cell": {"a": 6.095, "c": 15.497}, "sites": [["Mg", "3a", 0, 0, 0], ["Mg", "9e", 0.5, 0, 0], ["Ta", "9d", 0.5, 0, 0.5], ["Nb", "3b", 0, 0, 0.5], ["N", "6c", 0, 0, 0.2472], ["N", "18h", 0.1648, 0.8352, 0.0853]], "relaxed_in": "r²SCAN", "starting_structure": "a calculated one from the Alexandria database"}, "ground_state": {"method": "r²SCAN", "program": "dft", "energy_above_hull_meV_per_atom": 99, "band_gap_eV": 0.0, "band_gap_with_spin_orbit_eV": 0.0, "magnetic_order": "none"}, "notes_on_the_results": {"notes": ["When HSE06 is made self-consistent with spin–orbit coupling, there is still no gap."]}, "run_times": {"this_property": ["HSE06 single point with band energies (16 atoms, 108 k-points, bands at 8 k-points): 44 s on 16 vCPUs (Intel Xeon).", "HSE06 single point (16 atoms, 108 k-points): 18 s on 16 vCPUs (AMD EPYC).", "r²SCAN+SOC single point with band energies (16 atoms, 196 k-points, with a search for the band edges over many further k-points): 24 s on 16 vCPUs (AMD EPYC).", "HSE06+SOC single point with band energies (16 atoms, 108 k-points, bands at 3 k-points): 4.9 min on 32 vCPUs (Intel Xeon).", "Together these used 3.0 vCPU-hours."]}}